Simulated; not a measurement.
{"formula": "LiBe2PH2", "space_group": "P2_1/m", "property": "orbital make-up of the electronic states", "method": {"name": "r²SCAN, with Löwdin's projections of the states", "program": "our DFT code", "known_error": "In our tests on 61 crystals, our DFT code and VASP agreed within 0.05 eV on a centre and 1 point on a share nine times in ten, but another choice of orbitals often changes a share by 10 to 60% of itself, and typically moves a centre by 0.1 eV, or by 0.3 for an early metal's d and 0.7 for a metal's p."}, "notes": ["Our DFT code projects the states on free atoms' orbitals, made orthogonal by Löwdin's method, and our own script averages over energy, so counts and shares are approximate.", "A shell's centre is the mean energy of the middle 80% of its filled states, over all its element's atoms, and its marks are the means around their 10% and 90% points. Its count includes its share of the bonds, so a formally empty shell has one too.", "Energies are from the valence-band top, and states are counted down to −12 eV, or −17 for P 3p. A shell may have gaps between its marks, so its centre is a mean and needn't be a level. Weight in a distant band can pull a mark far out, and the centre too.", "The shares of the highest filled and the lowest empty state are means over any states that are degenerate with them. Those within 0.3 eV can differ, since a flatter band nearby can outweigh that state.", "The remaining notes are on the crystal's structure and ground state.", "The gap in r²SCAN is typically 20 to 30% too narrow, by our tests."], "caution": "Some of these results are doubtful; see the notes after them.", "structure": {"cell": {"a": 5.862, "b": 4.269, "c": 6.315, "beta": 116.87}, "sites": [["Li", "2e", 0.009, 0.25, 0.3212], ["Be", "4f", 0.3628, 0.0003, 0.0968], ["P", "2e", 0.2776, 0.25, 0.7698], ["H", "2e", 0.3438, 0.25, 0.2537], ["H", "2e", 0.8271, 0.25, 0.9403]], "relaxed_in": "r²SCAN", "starting_structure": "a calculated one from the Alexandria database"}, "values": {"filled_shells": {"P 3p": {"electrons_per_atom": 4.0, "centre_eV": -1.66, "lower_mark_eV": -4.2, "upper_mark_eV": -0.5}, "H 1s": {"electrons_per_atom": 1.0, "centre_eV": -4.75, "lower_mark_eV": -6.7, "upper_mark_eV": -1.5}}, "shares_within_0.3_eV_of_the_valence_band_top_percent": {"P 3p": 69, "H 1s": 13, "the rest": 18}, "shares_within_0.3_eV_of_the_conduction_band_bottom_percent": {"P 3p": 11, "H 1s": 4, "the rest": 85}, "shares_of_the_highest_filled_state_percent": {"P 3p": 71, "H 1s": 14, "the rest": 16}, "shares_of_the_lowest_empty_state_percent": {"H 1s": 6, "P 3p": 6, "the rest": 88}}, "ground_state": {"method": "r²SCAN", "program": "our DFT code", "energy_above_hull_meV_per_atom": 0, "magnetic_order": "none"}, "notes_on_the_results": {"notes": ["The rest of the states lies in shells that aren't named, such as most elements' outer s, or in no orbital, as between the atoms. At the conduction-band bottom it is so large that the named shells are a poor description. Most metals' empty p shells aren't projected on, so their neighbours' counts and shares take in part of that weight."]}, "run_times": {"this_property": ["Our DFT code, r²SCAN single point with density of states (12 atoms, 150 k-points, 1,430-point k-mesh for the density of states): 6 s on 16 vCPUs (AMD EPYC)."]}}